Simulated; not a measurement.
{"formula": "Ba2Zn4InAl3", "space_group": "P-4m2", "property": "plasma frequency and Fermi velocity", "method": {"name": "r²SCAN", "program": "The DFT code and BoltzTraP2 26.3.1", "known_error": "In our tests on 28 metals, its plasma frequencies missed the measured ones by 13% in the median and were mostly too high, most of all in the magnets Fe and FeSn, at 1.7 and 2.6 times the measured."}, "notes": ["BoltzTraP2 interpolated the bands from 594 irreducible k-points. The sums over the Fermi surface are at 300 K, without spin–orbit coupling. The plasma frequency is Drude's, unscreened. All electrons are taken to have one mean free path λ, which isn't calculated. Correlations that make electrons heavier are left out."], "values": {"plasma_frequency_eV": 5.24, "rms_fermi_velocity_1e5_m_per_s": 7.57, "resistivity_times_mean_free_path_1e-16_ohm_m2": 14.1, "lowest_plasma_frequency_eV": 4.68, "highest_plasma_frequency_eV": 5.5, "resistivity_times_mean_free_path_along_best_axis_1e-16_ohm_m2": 12.6, "resistivity_times_mean_free_path_along_worst_axis_1e-16_ohm_m2": 18.2}, "structure": {"cell": {"a": 4.554, "c": 11.197}, "sites": [["Ba", "2g", 0, 0.5, 0.242], ["Zn", "1a", 0, 0, 0], ["Zn", "1b", 0.5, 0.5, 0], ["Zn", "2g", 0, 0.5, 0.6402], ["In", "1c", 0.5, 0.5, 0.5], ["Al", "1d", 0, 0, 0.5], ["Al", "2g", 0, 0.5, 0.88]], "relaxed_in": "r²SCAN", "starting_structure": "a calculated one from the Alexandria database"}, "ground_state": {"method": "r²SCAN", "program": "dft", "energy_above_hull_meV_per_atom": 52, "magnetic_order": "none"}, "notes_on_the_results": {"notes": ["The plasma frequency is 5.50 eV in the ab plane and 4.68 along c, with a root mean square of 5.24. On their own k-mesh, these sums have 0.43 states per eV and atom at the Fermi level.", "The resistivity times λ is 12.6 × 10⁻¹⁶ Ω m² in the ab plane and 18.2 along c, with a harmonic mean of 14.1."]}, "run_times": {"this_property": ["r²SCAN single point with band energies (10 atoms, 196 k-points, bands at 40 k-points): 18 s on 4 vCPUs (AMD EPYC).", "r²SCAN single point with band energies, 6 runs (10 atoms, 196 k-points): from 11 s (bands at 228 k-points) to 21 s (bands at 594 k-points) on 16 vCPUs (AMD EPYC), summing to 1.7 min.", "BoltzTraP2, band interpolation and Boltzmann transport, 4 runs (10 atoms, 6 bands): from 5 s (40 irreducible k-points) to 12 s (594 irreducible k-points) on 4 vCPUs (AMD EPYC), summing to 35 s.", "Together these used 30 vCPU-minutes."]}}